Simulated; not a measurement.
{"material": "amorphous B₆₅Al₃₅ oxide", "nominal_atomic_percent": {"Al": 14.0, "B": 26.0, "O": 60.0}, "how_its_cells_were_made": "The learned potential PET-MAD-S 1.6 cooled 6 melts of about 100 atoms (starting temperature 3100 to 3500 K) at 87 to 97 K/ps, with its pressure corrected to DFT's, to 45% of their starting temperature, and then to 300 K in a few ps. VASP, in r²SCAN+rVV10 without spin, then relaxed each glass's atoms and volume at 0 K. Springs kept the hot anions from pairing. So fast a quench leaves more disorder than a real glass has, and the composition may really crystallise or unmix.", "cell": "Number 1 of 6. One cell's values scatter about the glass's.", "atoms_in_the_cell": {"Al": 14, "B": 26, "O": 60}, "structure": {"method": "A learned potential's quench, last relaxed in r²SCAN+rVV10 by our DFT code.", "cubic_cell_side_angstrom": 10.751, "positions_angstrom": {"Al": [[9.0, 8.16, 2.25], [9.74, 4.59, 8.46], [8.75, 5.83, 0.54], [5.35, 5.29, 0.92], [4.8, 5.73, 8.45], [10.19, 3.02, 5.89], [7.72, 2.63, 6.97], [0.75, 10.17, 2.38], [8.66, 0.47, 1.24], [2.59, 4.06, 2.09], [10.08, 1.44, 8.85], [6.87, 2.91, 2.57], [5.19, 1.89, 5.51], [2.76, 4.57, 10.33]], "B": [[4.14, 5.89, 3.57], [8.25, 5.49, 3.3], [2.43, 0.3, 0.03], [2.43, 2.54, 4.48], [1.41, 1.78, 6.71], [10.69, 8.1, 0.53], [2.97, 7.41, 8.66], [5.41, 7.62, 2.47], [4.85, 0.16, 0.34], [7.79, 1.35, 4.58], [0.07, 1.17, 0.87], [7.31, 5.48, 9.47], [9.89, 9.55, 8.22], [10.3, 5.59, 4.82], [4.67, 2.63, 0.76], [7.76, 0.01, 8.07], [0.69, 9.62, 5.0], [3.31, 5.75, 5.99], [2.96, 0.7, 8.41], [9.11, 9.92, 4.52], [10.28, 3.43, 0.23], [1.27, 7.31, 5.64], [5.22, 0.12, 7.52], [1.53, 5.16, 8.51], [0.89, 8.36, 9.02], [6.58, 9.47, 1.51]], "O": [[6.57, 1.92, 4.14], [4.2, 0.18, 8.48], [8.97, 5.65, 4.43], [0.21, 2.14, 7.31], [1.41, 10.01, 3.91], [4.46, 5.03, 10.13], [10.45, 8.3, 8.36], [0.35, 2.52, 0.85], [2.29, 6.64, 6.26], [5.13, 1.48, 0.21], [0.91, 8.33, 10.41], [0.08, 4.4, 5.11], [3.57, 10.44, 0.47], [9.49, 7.46, 0.41], [4.29, 7.41, 8.56], [1.2, 8.66, 5.82], [10.21, 10.26, 5.28], [8.4, 6.46, 2.29], [9.74, 4.46, 0.86], [1.95, 3.94, 8.92], [10.68, 10.62, 8.37], [1.82, 5.06, 0.93], [8.69, 5.63, 9.38], [6.51, 5.44, 8.42], [4.04, 5.19, 6.97], [10.2, 0.6, 2.14], [2.12, 8.46, 8.45], [8.0, 9.54, 1.45], [5.5, 6.99, 1.3], [10.0, 3.17, 9.59], [4.07, 5.11, 2.43], [8.04, 0.05, 4.35], [0.36, 5.43, 7.91], [7.73, 1.76, 1.7], [6.02, 8.86, 2.58], [5.6, 3.45, 1.39], [1.99, 3.04, 3.31], [8.99, 3.81, 7.12], [5.94, 10.1, 0.51], [2.34, 6.18, 9.08], [2.48, 1.17, 7.23], [9.8, 0.78, 10.62], [3.51, 5.41, 4.66], [7.4, 4.48, 3.05], [4.81, 7.08, 3.59], [7.02, 5.38, 0.09], [6.44, 10.64, 8.11], [3.71, 2.37, 4.8], [0.27, 6.75, 4.88], [9.07, 8.77, 3.85], [5.07, 0.3, 6.21], [6.08, 2.75, 6.71], [1.37, 0.31, 0.92], [2.2, 0.84, 9.56], [8.52, 9.63, 8.06], [8.35, 1.31, 8.1], [1.35, 2.17, 5.39], [0.02, 8.66, 1.81], [3.36, 3.03, 0.74], [8.63, 2.13, 5.38]]}}, "density": {"method": "The volume that VASP's r²SCAN+rVV10 gave after the learned potential's quench.", "known_error": "It was 4% from the measured density (root mean square) in 45 oxide glasses and dense films.", "g_per_cm3": 2.16}, "thermal_conductivity": {"method": "Calculated by the harmonic theory of Allen and Feldman, in r²SCAN+rVV10 without spin, by our plane-wave PAW DFT code. That relaxed the cell's atoms again at its volume, to 0.003 eV/Å, and found its force constants by perturbation theory, at 500 eV and Γ. They were interpolated to 4×4×4 wavevectors, with the long-ranged forces of the Born charges. A mode's diffusivity sums its couplings to the others by the heat flux, and we gave that sum's delta function a Gaussian's standard deviation of 1.9 meV, which is four spacings of the lower half of the modes. The modes have Bose–Einstein statistics, and the structure is frozen at every temperature. Anharmonicity, the long free paths of sound waves, any electrons' heat and a film's interfaces are left out.", "known_error": "It usually reads low, and it failed its check on films. For about 55 bulk oxide glasses at room temperature, it gave a median 0.8 of the measured value, and 0.65 to 1.1 for eight in ten. About a quarter of those were measured as diffusivities, which we multiplied by our own heat capacities. For 19 oxide and nitride films the median was 0.8 too, but that range was 0.5 to 1.6, and it predicted the changes between one laboratory's films no better than assuming none. In–Zn and In–Ga–Zn oxides read 0.45 to 0.75, and no oxide of Hf or Zr could be checked. Other temperatures are nearly unchecked, and the cold values can be much lower still, as Si₃N₄'s was at 100 K.", "at_300_k_w_per_m_k": 0.663, "along_x_y_and_z_at_300_k_w_per_m_k": [0.75, 0.616, 0.624], "by_temperature_w_per_m_k": {"100 K": 0.311, "150 K": 0.433, "200 K": 0.528, "250 K": 0.603, "300 K": 0.663, "400 K": 0.753, "500 K": 0.816, "600 K": 0.861}}, "dielectric_response": {"method": "Perturbation theory in r²SCAN+rVV10 by our DFT code, on a shifted 2×2×2 mesh, with the ions' part from the harmonic modes at Γ. One soft mode can dominate that part in a cell.", "known_error": "These weren't themselves checked against measurements. In 356 oxide cells both constants were a median 2% above those of a method in VASP, whose static constant erred by about 25% against measured oxides. That one was 1.6 to 1.8 times too high for five of nine films with much La or Zr, and only 0.4 to 0.6 of the four highest measured constants, those of Nb₂O₅, SrTa₂O₆, LaLuO₃ and a bismuth borate.", "electronic_dielectric_constant": 2.29, "static_dielectric_constant": 4.48, "mean_born_charges_e": {"Al": 2.67, "B": 2.21, "O": -1.58}}, "run_times": ["r²SCAN+rVV10 relaxation, perturbation theory with a field and Allen–Feldman sums in our DFT code (100 atoms): 353 s on 16 vCPUs (AMD EPYC)."]}